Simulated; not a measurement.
{"formula": "Sc11Pt4In9", "space_group": "Cmmm", "property": "electric field gradients and quadrupole couplings", "method": {"name": "r²SCAN", "program": "dft", "known_error": "These runs use the DFT code's usual PAW data, as the ground state did."}, "notes": ["The gradients are for atoms at rest. Vzz is the tensor's principal value of largest size. A coupling is the size of eQVzz/h, for the isotope's tabulated quadrupole moment Q (Stone, IAEA, INDC(NDS)-0833, 2021). A site's number counts its element's sites in the structure's order.", "Spin–orbit coupling is left out, which can move the gradients at and beside Pt and In. In our tests it moved some heavy elements' by next to nothing, and Bi's in Bi₂Se₃ by over half.", "We haven't compared a gradient at Pt with measurement, so the known error doesn't cover it.", "The gradients are those of the magnetic state, whose order, uneven filling of the orbitals or slight distortion can give a site a gradient or an asymmetry that the structure's symmetry forbids. Where it makes a site's atoms differ, the largest is given. An NQR line leaves out the hyperfine field of that order, which would split it."], "caution": "Some of these results are doubtful; see the notes after them.", "structure": {"cell": {"a": 14.065, "b": 21.09, "c": 3.392}, "sites": [["Sc", "2a", 0, 0, 0], ["Sc", "4g", 0.3098, 0, 0], ["Sc", "4i", 0, 0.1582, 0], ["Sc", "4i", 0, 0.3726, 0], ["Sc", "8p", 0.2434, 0.1713, 0], ["Pt", "8q", 0.1522, 0.3984, 0.5], ["In", "2c", 0.5, 0, 0.5], ["In", "8q", 0.1068, 0.2598, 0.5], ["In", "8q", 0.1428, 0.0726, 0.5]], "relaxed_in": "r²SCAN", "starting_structure": "a calculated one from the Alexandria database"}, "values": {"sites": {"Sc1": {"Vzz_1e21_V_per_m2": -1.35, "asymmetry": 0.06, "isotope": "45Sc", "quadrupole_coupling_size_MHz": 7.2, "highest_NQR_line_MHz": 1.54}, "Sc2": {"Vzz_1e21_V_per_m2": 4.81, "asymmetry": 0.43, "isotope": "45Sc", "quadrupole_coupling_size_MHz": 25.6, "highest_NQR_line_MHz": 5.38}, "Sc3": {"Vzz_1e21_V_per_m2": 0.57, "asymmetry": 0.85, "isotope": "45Sc", "quadrupole_coupling_size_MHz": 3.03, "highest_NQR_line_MHz": 0.598}, "Sc4": {"Vzz_1e21_V_per_m2": 4.87, "asymmetry": 0.4, "isotope": "45Sc", "quadrupole_coupling_size_MHz": 25.9, "highest_NQR_line_MHz": 5.46}, "Sc5": {"Vzz_1e21_V_per_m2": 2.05, "asymmetry": 0.61, "isotope": "45Sc", "quadrupole_coupling_size_MHz": 10.9, "highest_NQR_line_MHz": 2.25}, "Pt": {"Vzz_1e21_V_per_m2": 24.6, "asymmetry": 0.58, "Vzz_axis": "along c"}, "In1": {"Vzz_1e21_V_per_m2": 7.74, "asymmetry": 0.04, "isotope": "115In", "quadrupole_coupling_size_MHz": 144, "highest_NQR_line_MHz": 24.1}, "In2": {"Vzz_1e21_V_per_m2": -6.3, "asymmetry": 0.99, "isotope": "115In", "quadrupole_coupling_size_MHz": 118, "highest_NQR_line_MHz": 18.0}, "In3": {"Vzz_1e21_V_per_m2": -8.01, "asymmetry": 0.5, "isotope": "115In", "quadrupole_coupling_size_MHz": 150, "highest_NQR_line_MHz": 24.4}}}, "ground_state": {"method": "r²SCAN", "program": "dft", "energy_above_hull_meV_per_atom": 0, "magnetic_order": "ferromagnetic", "kind_of_order_is_decided_in_this_method": false}, "notes_on_the_results": {"notes": ["By Löwdin's projections in the DFT code, Pt's d orbitals hold 8.99 electrons, and dxy + dx²−y² − (dxz + dyz)/2 − dz² is −0.02, with z along the axis of Vzz. These counts move charge from anions to cations, so they compare only between sites with like neighbours, and to about 0.03 electron. A positive imbalance makes Vzz more positive, but uneven p orbitals, which aren't counted, often outweigh it.", "The gradient at Pt is what is left of large parts that cancel.", "At Sc1, Sc2, Sc3, Sc4, Sc5, In1, In2 and In3, a coarser mesh of k-points may change the gradient by up to a quarter, or by 0.04 × 10²¹ V/m² where it is small.", "Where the asymmetry is near 1, Vzz's sign and axis say little.", "The remaining notes are on the crystal's structure and ground state.", "The magnetic order is undecided, since the lowest states are too close to rank with confidence. DFT often gives a metal weak moments that the real one lacks, so this one's may not be real."]}, "run_times": {"this_property": ["r²SCAN single point with electric field gradients (24 atoms, 360 k-points, spin-polarised): 8.0 min on 16 vCPUs (Intel Xeon).", "r²SCAN single point with electric field gradients on a coarser k-mesh as a check (24 atoms, 192 k-points, spin-polarised): 2.8 min on 16 vCPUs (Intel Xeon).", "r²SCAN single point (24 atoms, 192 k-points, spin-polarised): 2.7 min on 16 vCPUs (AMD EPYC).", "Together these used 3.6 vCPU-hours."]}}